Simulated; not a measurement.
{"material": "Cr(110) on YSi(010) (CrB structure)", "family": "metal films on silicides and a germanide", "design": {"metal": "Cr(110)", "substrate": "YSi(010)"}, "interface": "Cr(110) on YSi(010) (CrB structure)", "metal_structure": "bcc", "model": "A clean film on a clean face, at 0 K. It is strained to a common cell with at least six of its atoms to a layer, and never to a smaller one or a multiple of that, even where the two lattices match, so it usually meets the face at many different sites. The work of adhesion is the work to part them, or twice the metal's surface energy if that is less. The contact angle follows from it by the Young–Dupré equation.", "method": "r²SCAN+rVV10 with PAW at 450 eV, in our DFT code. The learned potential PET-MAD searched for the face's reconstruction and the film's placing, and DFT relaxed the lowest that it found, with the ceramic's lower half held and the film's outer layers rigid. There is no dipole correction. Each material's crystal and surface energy, and an insulator's band edges, were calculated once beforehand, and aren't among this design's timed runs.", "check_against_measurements": {"summary": "No measurement of wetting was found for these crystals, so the values are unchecked. On insulating oxides and halides, the same method's changes were 0.73 J/m² off, against 0.84 for predicting none.", "properties": {}}, "warnings": ["This method makes chromium far too magnetic, with 2.4 to 2.8 μB inside test films and a lattice constant of 2.945 Å in our DFT code, and 2.7 μB and 2.950 Å for the crystal in VASP, against a measured 0.62 μB and 2.884 Å (as quoted by Harris-Lee et al. 2021, arXiv:2103.02532). Held nonmagnetic, in cells of other strains, its surface energy was a quarter higher, and its work to part about 0.1 J/m² higher on three oxides and 1.0 higher on one nitride. So its values needn't be real chromium's.", "The pair was screened for reactions by a potential with no spin, which can miss this metal's."], "work_of_adhesion_J_per_m2": 2.6, "work_to_part_J_per_m2": 2.6, "work_to_part_before_sides_relax_J_per_m2": 2.8, "work_to_part_by_PET_MAD_J_per_m2": 2.45, "given_back_as_sides_relax_J_per_m2": {"film": 0.19, "ceramic": 0.01}, "contact_angle_degrees": 100, "metal_surface_energy_J_per_m2": 3.13, "ceramic_surface_energy_mean_of_both_faces_J_per_m2": 1.23, "first_layer_above_highest_ceramic_atom_angstrom": 2.44, "first_layer_to_nearest_ceramic_atom": {"Cr–Y": {"least_angstrom": 2.71, "mean_angstrom": 3.02, "film_atoms": 14, "film_atoms_near_the_least": 9, "near_means_within_angstrom": 0.35}, "Cr–Si": {"least_angstrom": 2.78, "mean_angstrom": 3.52, "film_atoms": 14, "film_atoms_near_the_least": 3, "near_means_within_angstrom": 0.35}}, "in_the_top_angstrom_of_a_cell_of_the_bare_face": "1 Y and 1 Si", "area_angstrom2": 81.9, "film_principal_strains": [-0.0046, -0.0414], "angle_as_laid_between_film_shortest_in_plane_bond_and_face_shortest_repeat_degrees": 13.9, "k_mesh": [3, 3, 1], "crystals": ["YSi is indexed in Cmcm, with a = 4.275 Å, b = 10.536 Å, c = 3.833 Å, as DFT relaxed it. It started from the Materials Project's entry mp-9972, which PET-MAD relaxed first."], "structure_relaxed_by_PET_MAD": {"cell_angstrom": [[-4.275, -7.666, 0.0], [8.55, -3.833, 0.0], [0.0, 0.0, 27.506]], "elements": ["Y", "Y", "Y", "Y", "Y", "Si", "Si", "Si", "Si", "Si", "Si", "Si", "Si", "Si", "Si", "Y", "Y", "Y", "Y", "Y", "Y", "Y", "Y", "Y", "Y", "Si", "Si", "Si", "Si", "Si", "Si", "Si", "Si", "Si", "Si", "Y", "Y", "Y", "Y", "Y", "Cr", "Cr", "Cr", "Cr", "Cr", "Cr", "Cr", "Cr", "Cr", "Cr", "Cr", "Cr", "Cr", "Cr", "Cr", "Cr", "Cr", "Cr", "Cr", "Cr", "Cr", "Cr", "Cr", "Cr", "Cr", "Cr", "Cr", "Cr", "Cr", "Cr", "Cr", "Cr", "Cr", "Cr", "Cr", "Cr", "Cr", "Cr", "Cr", "Cr", "Cr", "Cr", "Cr", "Cr", "Cr", "Cr", "Cr", "Cr", "Cr", "Cr", "Cr", "Cr", "Cr", "Cr", "Cr", "Cr"], "positions_angstrom": [[4.275, -4.792, 5.5], [-0.0, -4.792, 5.5], [-0.0, -8.625, 5.5], [-0.0, -0.958, 5.5], [4.275, -8.625, 5.5], [2.137, -6.708, 6.094], [-2.138, -6.708, 6.094], [2.137, -2.875, 6.094], [6.412, -6.708, 6.094], [6.412, -2.875, 6.094], [2.137, -4.791, 7.699], [-2.138, -4.791, 7.699], [-2.138, -8.624, 7.699], [6.412, -4.791, 7.699], [2.137, -8.624, 7.699], [4.275, -6.708, 8.384], [-0.0, -6.708, 8.384], [4.275, -2.875, 8.384], [-0.0, -2.875, 8.384], [4.275, -10.541, 8.384], [2.131, -4.794, 10.707], [-2.138, -4.808, 10.686], [2.126, -0.952, 10.69], [6.396, -4.783, 10.688], [2.14, -8.641, 10.692], [4.259, -6.719, 11.391], [0.0, -6.704, 11.398], [4.26, -2.884, 11.392], [-0.005, -2.874, 11.378], [4.27, -10.543, 11.449], [4.237, -4.777, 13.122], [0.014, -4.796, 13.107], [-0.003, -8.632, 12.936], [-0.018, -0.948, 13.026], [4.27, -8.651, 13.062], [2.126, -6.761, 13.591], [-2.101, -6.704, 13.644], [2.121, -2.816, 13.589], [6.399, -6.709, 13.5], [6.367, -2.9, 13.64], [-1.125, -13.56, 16.082], [1.856, -10.818, 16.223], [4.878, -8.212, 15.767], [3.764, -12.928, 15.758], [6.778, -10.318, 16.227], [5.511, -15.268, 16.088], [0.029, -8.652, 15.672], [0.577, -6.182, 15.982], [-0.503, -11.129, 15.942], [2.496, -8.406, 16.039], [1.233, -13.239, 15.975], [4.31, -10.565, 16.009], [3.143, -15.556, 15.932], [6.147, -12.724, 16.061], [1.533, -7.311, 17.891], [0.346, -12.227, 17.973], [3.436, -9.437, 17.942], [2.181, -14.399, 17.826], [5.195, -11.701, 17.948], [4.013, -16.578, 17.972], [-1.451, -9.993, 17.894], [-2.094, -12.482, 17.929], [0.942, -9.739, 17.962], [-0.26, -14.66, 17.912], [2.799, -11.954, 17.963], [5.837, -9.177, 17.96], [4.614, -14.143, 17.913], [7.687, -11.397, 17.97], [-1.181, -13.583, 19.923], [1.873, -10.845, 19.923], [4.926, -8.107, 19.923], [3.705, -13.035, 19.923], [6.759, -10.297, 19.923], [5.537, -15.226, 19.923], [0.041, -8.655, 19.923], [0.651, -6.19, 19.924], [-0.57, -11.119, 19.924], [2.484, -8.381, 19.924], [1.262, -13.309, 19.924], [4.316, -10.571, 19.924], [3.094, -15.499, 19.924], [6.148, -12.762, 19.924], [1.568, -7.286, 22.006], [0.346, -12.214, 22.006], [3.4, -9.476, 22.006], [2.178, -14.404, 22.006], [5.232, -11.666, 22.006], [4.01, -16.595, 22.006], [-1.486, -10.024, 22.006], [-2.097, -12.488, 22.006], [0.957, -9.75, 22.006], [-0.265, -14.678, 22.006], [2.789, -11.94, 22.006], [5.843, -9.202, 22.006], [4.621, -14.13, 22.006], [7.675, -11.392, 22.006]]}, "structure_relaxed_by_DFT": {"cell_angstrom": [[-4.275, -7.666, 0.0], [8.55, -3.833, 0.0], [0.0, 0.0, 27.506]], "elements": ["Y", "Y", "Y", "Y", "Y", "Si", "Si", "Si", "Si", "Si", "Si", "Si", "Si", "Si", "Si", "Y", "Y", "Y", "Y", "Y", "Y", "Y", "Y", "Y", "Y", "Si", "Si", "Si", "Si", "Si", "Si", "Si", "Si", "Si", "Si", "Y", "Y", "Y", "Y", "Y", "Cr", "Cr", "Cr", "Cr", "Cr", "Cr", "Cr", "Cr", "Cr", "Cr", "Cr", "Cr", "Cr", "Cr", "Cr", "Cr", "Cr", "Cr", "Cr", "Cr", "Cr", "Cr", "Cr", "Cr", "Cr", "Cr", "Cr", "Cr", "Cr", "Cr", "Cr", "Cr", "Cr", "Cr", "Cr", "Cr", "Cr", "Cr", "Cr", "Cr", "Cr", "Cr", "Cr", "Cr", "Cr", "Cr", "Cr", "Cr", "Cr", "Cr", "Cr", "Cr", "Cr", "Cr", "Cr", "Cr"], "positions_angstrom": [[4.275, -4.792, 5.5], [-0.0, -4.792, 5.5], [-0.0, -8.625, 5.5], [-0.0, -0.958, 5.5], [4.275, -8.625, 5.5], [2.137, -6.708, 6.094], [-2.138, -6.708, 6.094], [2.137, -2.875, 6.094], [6.412, -6.708, 6.094], [6.412, -2.875, 6.094], [2.137, -4.791, 7.699], [-2.138, -4.791, 7.699], [-2.138, -8.624, 7.699], [6.412, -4.791, 7.699], [2.137, -8.624, 7.699], [4.275, -6.708, 8.384], [0.0, -6.708, 8.384], [4.275, -2.875, 8.384], [0.0, -2.875, 8.384], [4.275, -10.541, 8.384], [2.138, -4.791, 10.706], [-2.132, -4.807, 10.7], [2.138, -0.947, 10.705], [6.41, -4.777, 10.7], [2.141, -8.638, 10.704], [4.276, -6.718, 11.369], [0.011, -6.718, 11.395], [4.268, -2.866, 11.388], [-0.0, -2.868, 11.368], [4.278, -10.542, 11.42], [4.262, -4.78, 12.991], [0.013, -4.796, 13.002], [0.006, -8.629, 12.964], [-0.006, -0.962, 12.98], [4.288, -8.627, 12.984], [2.156, -6.735, 13.611], [-2.117, -6.707, 13.676], [2.124, -2.848, 13.611], [6.41, -6.705, 13.553], [6.403, -2.885, 13.676], [-1.18, -13.566, 16.208], [1.875, -10.829, 16.363], [4.885, -8.144, 15.876], [3.742, -12.982, 15.866], [6.751, -10.302, 16.363], [5.536, -15.237, 16.211], [0.034, -8.648, 15.744], [0.599, -6.177, 16.134], [-0.523, -11.125, 16.11], [2.459, -8.393, 16.186], [1.26, -13.258, 16.123], [4.311, -10.564, 16.179], [3.098, -15.542, 16.091], [6.165, -12.736, 16.19], [1.552, -7.285, 18.236], [0.342, -12.218, 18.293], [3.414, -9.455, 18.279], [2.178, -14.4, 18.181], [5.214, -11.677, 18.279], [4.011, -16.581, 18.293], [-1.474, -10.015, 18.234], [-2.097, -12.483, 18.265], [0.94, -9.737, 18.277], [-0.258, -14.675, 18.242], [2.797, -11.951, 18.273], [5.833, -9.179, 18.27], [4.611, -14.125, 18.24], [7.686, -11.396, 18.279], [-1.182, -13.578, 20.367], [1.872, -10.84, 20.367], [4.926, -8.102, 20.367], [3.704, -13.031, 20.367], [6.758, -10.293, 20.367], [5.536, -15.221, 20.367], [0.04, -8.65, 20.367], [0.65, -6.186, 20.367], [-0.571, -11.114, 20.367], [2.483, -8.376, 20.367], [1.261, -13.304, 20.367], [4.315, -10.566, 20.367], [3.093, -15.495, 20.367], [6.147, -12.757, 20.367], [1.567, -7.281, 22.449], [0.345, -12.209, 22.449], [3.399, -9.471, 22.449], [2.177, -14.4, 22.449], [5.231, -11.662, 22.449], [4.01, -16.59, 22.449], [-1.487, -10.019, 22.449], [-2.098, -12.483, 22.45], [0.956, -9.745, 22.45], [-0.266, -14.673, 22.45], [2.788, -11.935, 22.45], [5.842, -9.198, 22.45], [4.62, -14.126, 22.45], [7.674, -11.388, 22.45]]}, "notes_on_the_results": {"warnings": ["The ceramic itself would cleave for less than the work of adhesion, at 2.47 J/m²."]}, "run_times": ["search of a film's placings with PET-MAD (96 atoms): 73 s on 16 vCPUs (AMD EPYC).", "r²SCAN+rVV10 relaxation of a slab in our DFT code, 6 runs (40 to 96 atoms): 18 to 939 s each on 16 vCPUs (AMD EPYC)."]}